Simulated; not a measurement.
{"material": "TiSi₂ on Ga₂AsSb(110)", "family": "semiconductors under one contact", "design": {"semiconductor": "Ga2AsSb", "face": "(110)", "contact": "TiSi2"}, "name": "TiSi₂ on Ga₂AsSb(110)", "semiconductor": "Ga2AsSb", "semiconductor_face": "(110)", "contact": "TiSi2", "contact_structure": "C54", "contact_space_group": "Fddd", "spin": "none, so any magnetic order is left out", "terminating_element": null, "segregated_element": null, "method": "Periodic cells of alternating semiconductor and contact, each with two interfaces and its own orientation of the contact, which takes the strain. The learned potential PET-MAD chose each cell's endings and arrangement. Our DFT code then relaxed all but the semiconductor's middle in r²SCAN (PAW, 480 eV). A barrier joins r²SCAN's Fermi level to the bulk's HSE06 band edges through the electrostatic potential in that middle, with spin–orbit coupling in the valence edge. It and the interface energy are means of the cell's two interfaces. The interface energy is against the bulk semiconductor and the strained contact, whose strain energy is the learned potential's, at the chemical potentials given, which are in the middle of any range that is left free, and against the pure element for any added atoms. That with no reservoir has each cell at the potentials that favour it least, of those that the two crystals allow with the difference between the two mixed elements held as given. A relaxation has settled once its forces are under 0.12 eV/Å and the next step promises under 0.03 eV, or once they are under 0.35 eV/Å and two steps have gained under 0.03 eV.", "check_against_measurements": {"summary": "The calculated electron barriers were compared with 84 published values, for cleanly laid metals and a few silicides on 16 semiconductors, and their difference between two semiconductors under one contact was 0.42 eV off (root mean square), or 0.38 eV without two partly finished cases. Diamond, SiC, GaN and ZnO were then set aside, as their barriers had been 0.6 to 1.2 eV off in separate checks of changing the contact, and on the other eleven it was 0.30 eV off, against 0.58 eV for predicting none, with barriers that were 0.16 eV too low on average, and nearly 0.4 eV on ZnS, ZnTe and CdTe. The difference between two contacts on one III–V crystal was worse than predicting none, and so was that between two nitrides or other such compounds on Si or Ge. On Ge, counting a later comparison, six of the seven contacts that were calculated under 0.35 eV measure 0.49 to 0.60. The ordered alloys, InAs, GaSb, AlSb, AlP, BP, BAs, BeTe, CdSe, the polar faces of CdS, compound contacts on any of these but Si and Ge, hole barriers, interface energies and the effect of changing the face are unchecked.", "properties": {"electron barrier": {"bar": "missed, with an error in a change of 0.42 eV, against a bar of 0.40 and 1.50 for predicting no change, once two partly finished cases are counted", "least_change_taken_as_resolved": "0.45 eV"}}, "failed": {"a barrier's change between two contacts on one III–V crystal": "an error in a change of 0.22 eV, against a bar of 0.40 and 0.17 for predicting no change", "a barrier's change between two nitrides or other such compounds on Si or Ge": "an error in a change of 0.36 eV, against a bar of 0.40 and 0.26 for predicting no change"}}, "notes": ["arsenic's chemical potential is against its layers as r²SCAN relaxed them, which lie much further apart than in grey arsenic", "every interface is clean and at 0 K; the search lets the outer 3 to 4 Å of each crystal mix, which for a reactive metal can take up most or all of the contact, as that may be only 11 Å thick", "the search is short and can miss the lowest arrangement, and the barriers have no image lowering or band bending", "the k-mesh is shifted to leave out the zone's centre, so states at a band's very edge aren't sampled; a negative barrier means that the Fermi level lies in the band, and its size is rough", "VASP supplied the band edges' small steps from the k-mesh to the true extrema, and the spin–orbit shift", "the two mixed elements' chemical potentials differ as the energies of formation of GaAs and GaSb do, or as nearly as the contact allows", "Ga₂AsSb is an ordered crystal, which stands for the alloy with equal parts", "a parent compound's calculated gap is 0.2 to 0.4 eV too narrow, so this crystal's is probably narrower than the real alloy's"], "caution": "Some of these results are doubtful; see the notes after them.", "electron_barrier_eV": 0.12, "hole_barrier_eV": 0.29, "hse06_band_gap_eV": 0.41, "interface_energy_J_per_m2": 1.36, "interface_energy_with_no_reservoir_J_per_m2": 1.57, "values_are": "means over the cells", "cells_without_a_result": 0, "barrier_standard_error_eV": 0.07, "barrier_standard_error_is": "from the 0.14 eV by which such a contact's cells usually scatter", "chemical_potentials_against_the_elements_eV": {"Ga": -0.2, "As": -0.63, "Sb": -0.2, "Ti": -0.79, "Si": -0.4}, "cells": [{"contact_face": "(010)", "contact_strains_percent": [-1.2, -2.0], "area_angstrom2": 98.6, "formula": "As22Ga47Sb24Si62Ti35", "electron_barrier_eV": 0.15, "hole_barrier_eV": 0.26, "interface_energy_J_per_m2": 1.28, "rough_electron_barriers_at_the_semiconductors_upper_and_lower_faces_from_the_field_in_its_middle_eV": [0.09, 0.21], "k_mesh": [4, 2, 1], "largest_force_eV_per_angstrom": 0.116, "relaxation_settled": true, "thickest_mixed_layer_angstrom": 0.7, "contact_atoms": 97, "contact_atoms_over_3.6_angstrom_from_the_semiconductors": 58, "structure_from_the_learned_potential": {"lattice_angstrom": [[-8.351, 0.0, 0.0], [-4.176, -11.811, 0.0], [3.862, -0.065, 37.605]], "species": ["Ti", "Ti", "Ti", "Ti", "Ti", "Si", "Si", "Si", "Si", "Si", "Si", "Si", "Si", "Si", "Si", "Ti", "Ti", "Ti", "Ti", "Ti", "Si", "Si", "Si", "Sb", "Sb", "Ga", "Ga", "Sb", "Sb", "Ga", "Ga", "As", "Ga", "As", "As", "Ga", "Ga", "As", "Ga", "Ga", "Ga", "Ga", "Ga", "Sb", "Sb", "Sb", "Sb", "As", "Ga", "As", "Ga", "As", "Ga", "As", "Ga", "Ga", "Sb", "Ga", "Sb", "Ga", "Sb", "Ga", "Sb", "As", "Ga", "As", "Ga", "As", "Ga", "As", "Ga", "Ga", "Sb", "Ga", "Sb", "Ga", "Sb", "Ga", "Sb", "As", "Ga", "As", "Ga", "As", "Ga", "As", "Ga", "Ga", "Sb", "Ga", "Sb", "Ga", "Sb", "Ga", "Sb", "As", "As", "As", "As", "Ga", "Ga", "Ga", "Ga", "Ga", "Ga", "Ga", "Sb", "Ga", "Sb", "Sb", "Sb", "Ga", "As", "Ga", "Ga", "Ti", "Ti", "Ti", "Ti", "Ti", "As", "Si", "Si", "Si", "Si", "Si", "Si", "Si", "Si", "Si", "Ti", "Ti", "Ti", "Ti", "Ti", "Si", "Si", "Si", "Si", "Si", "Si", "Si", "Si", "Si", "Si", "Ti", "Ti", "Ti", "Ti", "Ti", "Si", "Si", "Si", "Si", "Si", "Si", "Si", "Si", "Si", "Si", "Ti", "Ti", "Ti", "Ti", "Ti", "Si", "Si", "Si", "Si", "Si", "Si", "Si", "Si", "Si", "Si", "Ti", "Ti", "Ti", "Ti", "Ti", "Si", "Si", "Si", "Si", "Si", "Si", "Si", "Si", "Si", "Si"], "cartesian_positions_angstrom": [[-2.002, -4.741, -15.595], [-6.157, -2.356, -15.596], [-6.16, -7.082, -15.597], [-1.989, 0.002, -15.589], [-10.336, -9.432, -15.562], [-8.257, -3.538, -14.883], [-4.072, -1.187, -14.805], [-4.068, -10.645, -14.789], [-8.256, -8.229, -14.76], [-4.068, -5.925, -14.743], [-6.164, -9.456, -14.484], [-6.153, -4.698, -14.462], [-6.154, 0.041, -14.365], [-2.011, -2.453, -14.346], [-10.333, -7.083, -14.224], [-8.258, -1.241, -13.663], [-8.242, -5.79, -13.546], [-8.218, -10.608, -13.523], [-4.104, -8.304, -13.521], [-4.102, -3.572, -13.523], [-2.163, -0.415, -12.934], [-6.257, -7.167, -12.943], [-6.026, -2.088, -12.905], [-1.903, -4.404, -11.911], [-10.367, -9.582, -11.875], [-4.027, -6.173, -11.734], [-4.395, -0.69, -11.69], [-6.17, -9.61, -11.684], [-6.308, -4.479, -11.648], [-12.395, -11.483, -11.549], [-8.762, -7.146, -11.488], [-8.336, -1.332, -9.5], [-1.964, -2.898, -9.628], [-4.143, -1.586, -9.419], [-4.145, -7.236, -9.361], [-6.331, -2.827, -9.429], [-10.501, -8.746, -9.332], [-8.387, -7.432, -9.089], [-6.226, -8.594, -9.233], [-4.172, -0.129, -7.346], [-8.351, -0.166, -7.312], [-4.149, -5.95, -7.275], [-8.377, -5.896, -7.198], [-2.087, -4.337, -7.377], [-6.264, -4.396, -7.32], [-6.238, -10.371, -7.318], [-10.464, -10.389, -7.311], [-8.351, -7.381, -5.22], [-10.439, -8.755, -5.22], [-4.176, -7.381, -5.22], [-6.264, -8.755, -5.22], [-4.176, -1.476, -5.22], [-6.264, -2.85, -5.22], [-8.351, -1.476, -5.22], [-2.088, -2.85, -5.22], [-8.351, -6.008, -3.132], [-10.439, -10.334, -3.132], [-4.176, -6.008, -3.132], [-6.264, -10.334, -3.132], [-4.176, -0.103, -3.132], [-6.264, -4.429, -3.132], [-8.351, -0.103, -3.132], [-2.088, -4.429, -3.132], [-8.351, -7.381, -1.044], [-10.439, -8.755, -1.044], [-4.176, -7.381, -1.044], [-6.264, -8.755, -1.044], [-4.176, -1.476, -1.044], [-6.264, -2.85, -1.044], [-8.351, -1.476, -1.044], [-2.088, -2.85, -1.044], [-8.351, -6.008, 1.044], [-10.439, -10.334, 1.044], [-4.176, -6.008, 1.044], [-6.264, -10.334, 1.044], [-4.176, -0.103, 1.044], [-6.264, -4.429, 1.044], [-8.351, -0.103, 1.044], [-2.088, -4.429, 1.044], [-8.351, -7.381, 3.132], [-10.439, -8.755, 3.132], [-4.176, -7.381, 3.132], [-6.264, -8.755, 3.132], [-4.176, -1.476, 3.132], [-6.264, -2.85, 3.132], [-8.351, -1.476, 3.132], [-2.088, -2.85, 3.132], [-8.351, -6.008, 5.22], [-10.439, -10.334, 5.22], [-4.176, -6.008, 5.22], [-6.264, -10.334, 5.22], [-4.176, -0.103, 5.22], [-6.264, -4.429, 5.22], [-8.351, -0.103, 5.22], [-2.088, -4.429, 5.22], [-8.344, -7.463, 7.132], [-4.231, -7.354, 7.26], [-8.318, -1.449, 7.319], [-4.154, -1.508, 7.345], [-10.519, -8.708, 7.293], [-2.043, -2.859, 7.322], [-6.239, -8.828, 7.357], [-6.262, -2.915, 7.42], [-8.209, -6.072, 9.065], [-8.405, -0.12, 9.444], [-4.515, -6.437, 9.581], [-2.178, -4.558, 9.531], [-3.895, -0.534, 9.628], [-10.756, -9.71, 9.761], [-6.25, -4.36, 9.734], [-6.229, -9.946, 9.787], [-8.316, -8.251, 10.438], [-2.364, -2.151, 10.863], [-6.215, -0.614, 10.944], [-10.743, -7.075, 11.05], [-8.512, -5.857, 11.636], [-8.583, -10.632, 11.634], [-4.45, -8.427, 11.656], [-4.325, -3.594, 11.722], [-8.574, -1.306, 11.849], [-6.454, -7.122, 12.373], [-2.336, 0.03, 12.531], [-6.444, -2.503, 12.587], [-2.252, -4.793, 12.604], [-10.696, -9.542, 12.608], [-8.607, -8.345, 12.968], [-4.34, -5.957, 12.946], [-4.426, -10.704, 12.986], [-8.521, -3.626, 13.026], [-4.403, -1.198, 13.026], [-2.308, -2.415, 13.687], [-6.502, -0.068, 13.764], [-10.661, -7.157, 13.79], [-6.447, -4.82, 13.798], [-6.494, -9.474, 13.798], [-8.581, -10.696, 14.514], [-4.391, -8.34, 14.515], [-8.564, -5.97, 14.519], [-4.376, -3.586, 14.524], [-8.58, -1.256, 14.553], [-6.474, -7.153, 15.125], [-10.666, -9.517, 15.125], [-2.312, -0.057, 15.08], [-6.476, -2.428, 15.111], [-2.291, -4.781, 15.112], [-8.564, -8.33, 15.815], [-4.402, -10.697, 15.828], [-4.39, -1.24, 15.834], [-8.557, -3.612, 15.831], [-4.388, -5.966, 15.798], [-6.483, -9.51, 16.575], [-6.484, -0.067, 16.556], [-2.299, -2.42, 16.546], [-6.47, -4.793, 16.569], [-10.655, -7.147, 16.568], [-4.398, -8.326, 17.168], [-8.571, -10.693, 17.163], [-8.568, -1.247, 17.17], [-4.387, -3.605, 17.16], [-8.559, -5.972, 17.17], [-10.658, -9.509, 17.89], [-2.304, -0.059, 17.894], [-6.479, -2.428, 17.896], [-2.301, -4.787, 17.888], [-6.48, -7.151, 17.913], [-4.392, -10.69, 18.622], [-4.39, -1.243, 18.613], [-8.564, -3.609, 18.619], [-4.39, -5.97, 18.613], [-8.565, -8.334, 18.62], [-6.477, -9.508, 19.244], [-6.48, -0.068, 19.226], [-2.299, -2.42, 19.221], [-6.478, -4.795, 19.232], [-10.653, -7.15, 19.22], [-8.564, -10.693, 19.961], [-8.566, -1.242, 19.963], [-4.393, -3.603, 19.946], [-8.56, -5.974, 19.977], [-4.393, -8.326, 19.977], [-2.3, -0.051, 20.695], [-6.479, -2.432, 20.69], [-2.307, -4.785, 20.637], [-6.48, -7.154, 20.75], [-10.651, -9.51, 20.631], [-4.387, -10.685, 21.276], [-4.39, -1.241, 21.236], [-8.569, -3.613, 21.269], [-4.391, -5.965, 21.266], [-8.565, -8.339, 21.287]]}, "structure_relaxed_in_r2scan": {"lattice_angstrom": [[-8.351, 0.0, 0.0], [-4.176, -11.811, 0.0], [3.839, -0.055, 37.628]], "species": ["Ti", "Ti", "Ti", "Ti", "Ti", "Si", "Si", "Si", "Si", "Si", "Si", "Si", "Si", "Si", "Si", "Ti", "Ti", "Ti", "Ti", "Ti", "Si", "Si", "Si", "Sb", "Sb", "Ga", "Ga", "Sb", "Sb", "Ga", "Ga", "As", "Ga", "As", "As", "Ga", "Ga", "As", "Ga", "Ga", "Ga", "Ga", "Ga", "Sb", "Sb", "Sb", "Sb", "As", "Ga", "As", "Ga", "As", "Ga", "As", "Ga", "Ga", "Sb", "Ga", "Sb", "Ga", "Sb", "Ga", "Sb", "As", "Ga", "As", "Ga", "As", "Ga", "As", "Ga", "Ga", "Sb", "Ga", "Sb", "Ga", "Sb", "Ga", "Sb", "As", "Ga", "As", "Ga", "As", "Ga", "As", "Ga", "Ga", "Sb", "Ga", "Sb", "Ga", "Sb", "Ga", "Sb", "As", "As", "As", "As", "Ga", "Ga", "Ga", "Ga", "Ga", "Ga", "Ga", "Sb", "Ga", "Sb", "Sb", "Sb", "Ga", "As", "Ga", "Ga", "Ti", "Ti", "Ti", "Ti", "Ti", "As", "Si", "Si", "Si", "Si", "Si", "Si", "Si", "Si", "Si", "Ti", "Ti", "Ti", "Ti", "Ti", "Si", "Si", "Si", "Si", "Si", "Si", "Si", "Si", "Si", "Si", "Ti", "Ti", "Ti", "Ti", "Ti", "Si", "Si", "Si", "Si", "Si", "Si", "Si", "Si", "Si", "Si", "Ti", "Ti", "Ti", "Ti", "Ti", "Si", "Si", "Si", "Si", "Si", "Si", "Si", "Si", "Si", "Si", "Ti", "Ti", "Ti", "Ti", "Ti", "Si", "Si", "Si", "Si", "Si", "Si", "Si", "Si", "Si", "Si"], "cartesian_positions_angstrom": [[-1.976, -4.761, -15.54], [-6.13, -2.371, -15.578], [-6.127, -7.096, -15.53], [-1.963, -0.009, -15.557], [-10.31, -9.453, -15.516], [-8.245, -3.542, -14.901], [-4.053, -1.211, -14.822], [-4.041, -10.653, -14.847], [-8.254, -8.23, -14.83], [-4.043, -5.927, -14.803], [-6.149, -9.459, -14.451], [-6.136, -4.696, -14.438], [-6.134, 0.027, -14.331], [-1.998, -2.464, -14.293], [-10.319, -7.089, -14.15], [-8.266, -1.236, -13.689], [-8.217, -5.797, -13.545], [-8.209, -10.609, -13.536], [-4.08, -8.317, -13.53], [-4.095, -3.583, -13.508], [-2.167, -0.426, -12.946], [-6.207, -7.167, -12.901], [-6.053, -2.089, -12.897], [-1.9, -4.44, -11.923], [-10.348, -9.608, -11.848], [-4.03, -6.19, -11.685], [-4.467, -0.592, -11.675], [-6.179, -9.624, -11.689], [-6.313, -4.481, -11.629], [-12.379, -11.514, -11.585], [-8.768, -7.185, -11.535], [-8.359, -1.311, -9.49], [-1.99, -2.893, -9.663], [-4.163, -1.57, -9.432], [-4.149, -7.253, -9.345], [-6.343, -2.812, -9.438], [-10.508, -8.792, -9.317], [-8.426, -7.435, -9.113], [-6.252, -8.588, -9.234], [-4.176, -0.133, -7.346], [-8.367, -0.167, -7.3], [-4.153, -5.935, -7.27], [-8.386, -5.9, -7.205], [-2.089, -4.324, -7.394], [-6.274, -4.39, -7.329], [-6.247, -10.367, -7.32], [-10.473, -10.406, -7.286], [-8.351, -7.381, -5.22], [-10.439, -8.755, -5.22], [-4.176, -7.381, -5.22], [-6.264, -8.755, -5.22], [-4.176, -1.476, -5.22], [-6.264, -2.85, -5.22], [-8.351, -1.476, -5.22], [-2.088, -2.85, -5.22], [-8.351, -6.008, -3.132], [-10.439, -10.334, -3.132], [-4.176, -6.008, -3.132], [-6.264, -10.334, -3.132], [-4.176, -0.103, -3.132], [-6.264, -4.429, -3.132], [-8.351, -0.103, -3.132], [-2.088, -4.429, -3.132], [-8.351, -7.381, -1.044], [-10.439, -8.755, -1.044], [-4.176, -7.381, -1.044], [-6.264, -8.755, -1.044], [-4.176, -1.476, -1.044], [-6.264, -2.85, -1.044], [-8.351, -1.476, -1.044], [-2.088, -2.85, -1.044], [-8.351, -6.008, 1.044], [-10.439, -10.334, 1.044], [-4.176, -6.008, 1.044], [-6.264, -10.334, 1.044], [-4.176, -0.103, 1.044], [-6.264, -4.429, 1.044], [-8.351, -0.103, 1.044], [-2.088, -4.429, 1.044], [-8.351, -7.381, 3.132], [-10.439, -8.755, 3.132], [-4.176, -7.381, 3.132], [-6.264, -8.755, 3.132], [-4.176, -1.476, 3.132], [-6.264, -2.85, 3.132], [-8.351, -1.476, 3.132], [-2.088, -2.85, 3.132], [-8.351, -6.008, 5.22], [-10.439, -10.334, 5.22], [-4.176, -6.008, 5.22], [-6.264, -10.334, 5.22], [-4.176, -0.103, 5.22], [-6.264, -4.429, 5.22], [-8.351, -0.103, 5.22], [-2.088, -4.429, 5.22], [-8.355, -7.461, 7.111], [-4.226, -7.361, 7.247], [-8.313, -1.448, 7.307], [-4.141, -1.505, 7.335], [-10.519, -8.715, 7.301], [-2.037, -2.866, 7.333], [-6.25, -8.817, 7.345], [-6.243, -2.915, 7.413], [-8.228, -6.072, 9.058], [-8.489, -0.186, 9.479], [-4.494, -6.442, 9.571], [-2.181, -4.56, 9.496], [-3.889, -0.481, 9.608], [-10.758, -9.683, 9.798], [-6.228, -4.408, 9.686], [-6.2, -9.905, 9.759], [-8.32, -8.243, 10.452], [-2.345, -2.136, 10.852], [-6.217, -0.569, 10.961], [-10.752, -7.066, 11.044], [-8.515, -5.863, 11.642], [-8.563, -10.632, 11.637], [-4.432, -8.431, 11.662], [-4.322, -3.594, 11.704], [-8.562, -1.321, 11.861], [-6.432, -7.125, 12.329], [-2.324, 0.022, 12.505], [-6.428, -2.506, 12.556], [-2.264, -4.81, 12.567], [-10.682, -9.55, 12.61], [-8.58, -8.347, 12.979], [-4.338, -5.94, 13.041], [-4.427, -10.708, 13.021], [-8.511, -3.643, 13.064], [-4.4, -1.204, 13.062], [-2.308, -2.435, 13.656], [-6.505, -0.08, 13.752], [-10.663, -7.17, 13.757], [-6.442, -4.832, 13.779], [-6.484, -9.486, 13.777], [-8.571, -10.7, 14.492], [-4.393, -8.345, 14.53], [-8.563, -5.973, 14.528], [-4.374, -3.593, 14.522], [-8.586, -1.267, 14.559], [-6.472, -7.159, 15.126], [-10.667, -9.527, 15.145], [-2.314, -0.066, 15.085], [-6.475, -2.43, 15.115], [-2.296, -4.79, 15.107], [-8.564, -8.343, 15.83], [-4.409, -10.704, 15.833], [-4.392, -1.246, 15.854], [-8.555, -3.62, 15.845], [-4.386, -5.97, 15.83], [-6.485, -9.52, 16.574], [-6.486, -0.073, 16.541], [-2.301, -2.427, 16.535], [-6.466, -4.796, 16.575], [-10.659, -7.164, 16.545], [-4.396, -8.338, 17.194], [-8.569, -10.702, 17.189], [-8.563, -1.254, 17.198], [-4.386, -3.608, 17.189], [-8.556, -5.979, 17.19], [-10.656, -9.52, 17.909], [-2.301, -0.069, 17.908], [-6.477, -2.432, 17.913], [-2.297, -4.793, 17.904], [-6.477, -7.157, 17.929], [-4.39, -10.702, 18.617], [-4.39, -1.247, 18.608], [-8.562, -3.613, 18.619], [-4.385, -5.975, 18.616], [-8.565, -8.342, 18.629], [-6.471, -9.519, 19.277], [-6.475, -0.071, 19.276], [-2.297, -2.422, 19.26], [-6.476, -4.799, 19.266], [-10.651, -7.156, 19.274], [-8.558, -10.697, 19.975], [-8.561, -1.252, 19.967], [-4.393, -3.609, 19.962], [-8.559, -5.981, 19.974], [-4.392, -8.329, 19.985], [-2.295, -0.062, 20.728], [-6.48, -2.448, 20.698], [-2.298, -4.787, 20.659], [-6.477, -7.155, 20.774], [-10.648, -9.517, 20.65], [-4.393, -10.691, 21.305], [-4.391, -1.252, 21.252], [-8.559, -3.624, 21.301], [-4.391, -5.963, 21.313], [-8.551, -8.341, 21.308]]}}, {"contact_face": "(001)", "contact_strains_percent": [1.1, -0.8], "area_angstrom2": 98.6, "formula": "As24Ga46Sb24Si78Ti41", "electron_barrier_eV": 0.02, "hole_barrier_eV": 0.39, "interface_energy_J_per_m2": 1.39, "rough_electron_barriers_at_the_semiconductors_upper_and_lower_faces_from_the_field_in_its_middle_eV": [0.13, -0.08], "k_mesh": [4, 2, 1], "largest_force_eV_per_angstrom": 0.053, "relaxation_settled": true, "thickest_mixed_layer_angstrom": 1.1, "contact_atoms": 119, "contact_atoms_over_3.6_angstrom_from_the_semiconductors": 85, "structure_from_the_learned_potential": {"lattice_angstrom": [[-8.351, 0.0, 0.0], [-4.176, -11.811, 0.0], [-1.797, -2.058, 41.491]], "species": ["Si", "Si", "Si", "Si", "Si", "Si", "Si", "Ti", "Si", "Ti", "Ti", "Ti", "Si", "Ti", "Si", "Si", "Si", "Si", "Si", "Si", "Ti", "Si", "Si", "Ti", "Ti", "Si", "Si", "Ti", "Ti", "Ga", "Ga", "Ti", "Ga", "Ga", "Sb", "Sb", "Ga", "Sb", "Sb", "As", "As", "As", "As", "Ga", "Ga", "Ga", "Ga", "Ga", "Ga", "Ga", "Ga", "Sb", "Sb", "Sb", "Sb", "As", "Ga", "As", "Ga", "As", "Ga", "As", "Ga", "Ga", "Sb", "Ga", "Sb", "Ga", "Sb", "Ga", "Sb", "As", "Ga", "As", "Ga", "As", "Ga", "As", "Ga", "Ga", "Sb", "Ga", "Sb", "Ga", "Sb", "Ga", "Sb", "As", "Ga", "As", "Ga", "As", "Ga", "As", "Ga", "Ga", "Sb", "Ga", "Sb", "Ga", "Sb", "Ga", "Sb", "As", "As", "As", "As", "Ga", "Ga", "Ga", "Ga", "Ga", "Ga", "Ga", "Ga", "Sb", "Sb", "Sb", "Sb", "As", "As", "As", "As", "Ti", "Ti", "Ga", "Ti", "Ti", "Si", "Si", "Ti", "Si", "Si", "Si", "Si", "Si", "Si", "Si", "Si", "Si", "Si", "Si", "Ti", "Si", "Si", "Ti", "Si", "Ti", "Si", "Ti", "Ti", "Si", "Si", "Si", "Si", "Si", "Si", "Si", "Si", "Si", "Si", "Si", "Si", "Ti", "Ti", "Ti", "Ti", "Ti", "Ti", "Ti", "Ti", "Ti", "Ti", "Si", "Si", "Si", "Si", "Si", "Si", "Si", "Si", "Si", "Si", "Si", "Si", "Si", "Si", "Si", "Si", "Si", "Si", "Si", "Si", "Ti", "Ti", "Ti", "Ti", "Ti", "Ti", "Ti", "Ti", "Ti", "Ti", "Si", "Si", "Si", "Si", "Si", "Si", "Si", "Si", "Si", "Si"], "cartesian_positions_angstrom": [[-5.249, -10.772, -16.21], [-3.703, -3.641, -16.157], [-7.988, -10.733, -16.18], [-9.266, -3.567, -16.149], [-3.656, -8.241, -16.154], [-9.269, -8.301, -16.157], [-7.871, -6.008, -16.091], [-6.485, -3.604, -16.081], [-5.145, -5.979, -16.077], [-10.74, -10.686, -16.078], [-2.312, -5.966, -16.084], [-2.364, -1.242, -16.075], [-5.15, -1.203, -16.024], [-6.473, -8.363, -16.05], [-7.893, -1.244, -15.987], [-4.324, -9.673, -14.399], [-7.99, -3.636, -14.073], [-9.254, -10.662, -14.082], [-8.071, -8.385, -14.063], [-3.812, -5.798, -14.045], [-2.277, -3.572, -14.04], [-4.92, -3.571, -14.024], [-9.157, -5.992, -14.012], [-6.639, -10.741, -14.036], [-10.621, -8.246, -13.941], [-0.968, -1.232, -13.909], [-3.792, -1.36, -13.887], [-6.522, -5.878, -13.858], [-6.487, -1.366, -13.803], [-5.82, -8.236, -12.951], [-3.726, -7.109, -11.878], [-8.692, -2.601, -11.838], [-8.373, 0.044, -11.8], [-4.362, -0.191, -11.719], [-6.216, -3.829, -11.735], [-10.52, -10.059, -11.681], [-8.244, -5.92, -11.584], [-2.274, -4.559, -11.42], [-6.386, -10.37, -11.297], [-8.36, -1.422, -9.471], [-4.182, -1.384, -9.42], [-8.321, -7.321, -9.421], [-4.164, -7.408, -9.407], [-2.162, -2.822, -9.411], [-10.398, -8.74, -9.362], [-6.222, -2.769, -9.302], [-6.271, -8.696, -9.282], [-4.149, -5.994, -7.321], [-8.359, -6.01, -7.307], [-4.18, -0.12, -7.293], [-8.366, -0.087, -7.302], [-2.072, -4.406, -7.322], [-6.264, -4.45, -7.311], [-10.426, -10.353, -7.314], [-6.286, -10.35, -7.271], [-8.351, -7.381, -5.22], [-10.439, -8.755, -5.22], [-4.176, -7.381, -5.22], [-6.264, -8.755, -5.22], [-4.176, -1.476, -5.22], [-6.264, -2.85, -5.22], [-8.351, -1.476, -5.22], [-2.088, -2.85, -5.22], [-8.351, -6.008, -3.132], [-10.439, -10.334, -3.132], [-4.176, -6.008, -3.132], [-6.264, -10.334, -3.132], [-4.176, -0.103, -3.132], [-6.264, -4.429, -3.132], [-8.351, -0.103, -3.132], [-2.088, -4.429, -3.132], [-8.351, -7.381, -1.044], [-10.439, -8.755, -1.044], [-4.176, -7.381, -1.044], [-6.264, -8.755, -1.044], [-4.176, -1.476, -1.044], [-6.264, -2.85, -1.044], [-8.351, -1.476, -1.044], [-2.088, -2.85, -1.044], [-8.351, -6.008, 1.044], [-10.439, -10.334, 1.044], [-4.176, -6.008, 1.044], [-6.264, -10.334, 1.044], [-4.176, -0.103, 1.044], [-6.264, -4.429, 1.044], [-8.351, -0.103, 1.044], [-2.088, -4.429, 1.044], [-8.351, -7.381, 3.132], [-10.439, -8.755, 3.132], [-4.176, -7.381, 3.132], [-6.264, -8.755, 3.132], [-4.176, -1.476, 3.132], [-6.264, -2.85, 3.132], [-8.351, -1.476, 3.132], [-2.088, -2.85, 3.132], [-8.351, -6.008, 5.22], [-10.439, -10.334, 5.22], [-4.176, -6.008, 5.22], [-6.264, -10.334, 5.22], [-4.176, -0.103, 5.22], [-6.264, -4.429, 5.22], [-8.351, -0.103, 5.22], [-2.088, -4.429, 5.22], [-8.351, -1.564, 7.212], [-4.183, -1.566, 7.209], [-8.334, -7.377, 7.226], [-4.188, -7.382, 7.232], [-10.436, -8.736, 7.349], [-6.262, -8.752, 7.345], [-6.265, -2.944, 7.418], [-2.092, -2.948, 7.456], [-4.196, 0.132, 8.927], [-8.346, 0.138, 8.932], [-8.318, -5.908, 9.184], [-4.192, -5.934, 9.205], [-10.442, -10.177, 9.562], [-6.275, -10.264, 9.552], [-2.082, -4.451, 9.755], [-6.25, -4.31, 9.786], [-8.363, -7.77, 10.938], [-4.25, -7.864, 10.977], [-8.149, -1.132, 11.053], [-4.274, -1.112, 11.09], [-10.432, -9.137, 12.418], [-1.996, 0.123, 12.522], [-7.511, -9.377, 12.505], [-6.223, -2.257, 12.56], [-6.218, -6.771, 12.626], [-11.747, -11.379, 12.677], [-9.008, -11.306, 12.671], [-2.052, -4.475, 12.704], [-7.665, -4.49, 12.729], [-4.813, -9.42, 12.697], [-4.781, -4.525, 12.739], [-3.469, -6.574, 12.738], [-8.965, -6.516, 12.754], [-8.97, -2.434, 12.761], [-3.491, -2.473, 12.76], [-3.439, 0.212, 14.703], [-9.0, -9.148, 14.696], [-4.811, -11.542, 14.721], [-3.409, -9.213, 14.721], [-10.384, -11.58, 14.771], [-7.616, -6.899, 14.775], [-7.576, -2.131, 14.773], [-6.211, -9.185, 14.768], [-4.842, -6.832, 14.776], [-2.042, -2.099, 14.791], [-4.837, -2.067, 14.778], [-10.399, -6.845, 14.798], [-6.223, -4.486, 14.838], [-8.988, -4.451, 14.838], [-3.452, -4.509, 14.843], [-5.546, -5.697, 16.931], [-1.381, -3.321, 16.922], [-5.557, -0.961, 16.911], [-5.552, -10.417, 16.88], [-9.719, -8.077, 16.891], [-6.881, -8.005, 16.906], [-2.706, -5.635, 16.93], [-6.897, -3.266, 16.931], [-2.712, -0.89, 16.903], [-11.057, -10.349, 16.888], [-8.308, -10.389, 16.878], [-4.122, -8.034, 16.894], [-8.304, -5.674, 16.933], [-4.139, -3.288, 16.934], [-8.31, -0.927, 16.891], [-4.13, -5.663, 19.024], [-8.311, -3.301, 19.023], [-4.13, -0.94, 19.008], [-4.134, -10.386, 18.995], [-8.306, -8.024, 19.006], [-6.892, -10.35, 19.007], [-11.064, -7.992, 19.018], [-6.891, -5.628, 19.041], [-2.716, -3.268, 19.037], [-6.899, -0.9, 19.019], [-5.541, -8.058, 19.02], [-9.72, -5.699, 19.042], [-5.55, -3.332, 19.04], [-1.371, -0.972, 19.019], [-9.721, -10.422, 19.009], [-3.45, -6.88, 21.142], [-7.64, -4.515, 21.157], [-3.457, -2.15, 21.142], [-7.65, 0.215, 21.125], [-7.635, -9.243, 21.13], [-4.801, -9.172, 21.127], [-8.969, -6.813, 21.148], [-4.81, -4.449, 21.151], [-8.981, -2.079, 21.146], [-8.978, -11.535, 21.123], [-6.222, -11.565, 21.147], [-10.386, -9.21, 21.15], [-6.215, -6.849, 21.158], [-2.041, -4.482, 21.166], [-6.228, -2.114, 21.156], [-10.379, -6.848, 23.251], [-6.228, -4.469, 23.262], [-2.036, -2.141, 23.256], [-10.403, -11.568, 23.209], [-6.22, -9.199, 23.238], [-4.815, -11.544, 23.271], [-8.963, -9.194, 23.282], [-4.79, -6.817, 23.258], [-8.976, -4.442, 23.294], [-4.806, -2.097, 23.251], [-3.461, -9.226, 23.248], [-7.63, -6.876, 23.275], [-3.467, -4.508, 23.268], [-7.652, -2.148, 23.282], [-3.464, 0.232, 23.257]]}, "structure_relaxed_in_r2scan": {"lattice_angstrom": [[-8.351, 0.0, 0.0], [-4.176, -11.811, 0.0], [-1.826, -2.06, 41.526]], "species": ["Si", "Si", "Si", "Si", "Si", "Si", "Si", "Ti", "Si", "Ti", "Ti", "Ti", "Si", "Ti", "Si", "Si", "Si", "Si", "Si", "Si", "Ti", "Si", "Si", "Ti", "Ti", "Si", "Si", "Ti", "Ti", "Ga", "Ga", "Ti", "Ga", "Ga", "Sb", "Sb", "Ga", "Sb", "Sb", "As", "As", "As", "As", "Ga", "Ga", "Ga", "Ga", "Ga", "Ga", "Ga", "Ga", "Sb", "Sb", "Sb", "Sb", "As", "Ga", "As", "Ga", "As", "Ga", "As", "Ga", "Ga", "Sb", "Ga", "Sb", "Ga", "Sb", "Ga", "Sb", "As", "Ga", "As", "Ga", "As", "Ga", "As", "Ga", "Ga", "Sb", "Ga", "Sb", "Ga", "Sb", "Ga", "Sb", "As", "Ga", "As", "Ga", "As", "Ga", "As", "Ga", "Ga", "Sb", "Ga", "Sb", "Ga", "Sb", "Ga", "Sb", "As", "As", "As", "As", "Ga", "Ga", "Ga", "Ga", "Ga", "Ga", "Ga", "Ga", "Sb", "Sb", "Sb", "Sb", "As", "As", "As", "As", "Ti", "Ti", "Ga", "Ti", "Ti", "Si", "Si", "Ti", "Si", "Si", "Si", "Si", "Si", "Si", "Si", "Si", "Si", "Si", "Si", "Ti", "Si", "Si", "Ti", "Si", "Ti", "Si", "Ti", "Ti", "Si", "Si", "Si", "Si", "Si", "Si", "Si", "Si", "Si", "Si", "Si", "Si", "Ti", "Ti", "Ti", "Ti", "Ti", "Ti", "Ti", "Ti", "Ti", "Ti", "Si", "Si", "Si", "Si", "Si", "Si", "Si", "Si", "Si", "Si", "Si", "Si", "Si", "Si", "Si", "Si", "Si", "Si", "Si", "Si", "Ti", "Ti", "Ti", "Ti", "Ti", "Ti", "Ti", "Ti", "Ti", "Ti", "Si", "Si", "Si", "Si", "Si", "Si", "Si", "Si", "Si", "Si"], "cartesian_positions_angstrom": [[-5.226, -10.762, -16.217], [-3.694, -3.631, -16.16], [-7.944, -10.7, -16.211], [-9.242, -3.57, -16.143], [-3.639, -8.225, -16.161], [-9.245, -8.305, -16.206], [-7.861, -5.983, -16.097], [-6.464, -3.596, -16.065], [-5.099, -5.982, -16.061], [-10.712, -10.665, -16.092], [-2.281, -5.948, -16.071], [-2.344, -1.234, -16.06], [-5.114, -1.199, -16.054], [-6.44, -8.352, -16.08], [-7.879, -1.219, -16.008], [-4.31, -9.674, -14.389], [-7.969, -3.645, -14.052], [-9.213, -10.667, -14.109], [-8.04, -8.383, -14.122], [-3.78, -5.805, -14.015], [-2.278, -3.546, -14.02], [-4.901, -3.578, -14.016], [-9.105, -6.041, -13.988], [-6.631, -10.789, -14.042], [-10.573, -8.284, -13.999], [-0.922, -1.277, -13.925], [-3.803, -1.377, -13.873], [-6.513, -5.909, -13.881], [-6.459, -1.378, -13.862], [-5.917, -8.347, -12.93], [-3.886, -7.238, -12.022], [-8.637, -2.584, -11.835], [-8.417, 0.112, -11.903], [-4.408, -0.268, -11.717], [-6.245, -3.938, -11.714], [-10.528, -10.065, -11.715], [-8.238, -5.956, -11.55], [-2.238, -4.526, -11.429], [-6.445, -10.396, -11.254], [-8.392, -1.385, -9.484], [-4.195, -1.411, -9.406], [-8.35, -7.335, -9.4], [-4.161, -7.38, -9.476], [-2.151, -2.833, -9.401], [-10.425, -8.752, -9.38], [-6.268, -2.767, -9.336], [-6.269, -8.664, -9.273], [-4.156, -6.007, -7.347], [-8.364, -6.008, -7.304], [-4.184, -0.119, -7.292], [-8.365, -0.07, -7.285], [-2.079, -4.408, -7.314], [-6.27, -4.439, -7.325], [-10.428, -10.346, -7.315], [-6.288, -10.341, -7.281], [-8.351, -7.381, -5.22], [-10.439, -8.755, -5.22], [-4.176, -7.381, -5.22], [-6.264, -8.755, -5.22], [-4.176, -1.476, -5.22], [-6.264, -2.85, -5.22], [-8.351, -1.476, -5.22], [-2.088, -2.85, -5.22], [-8.351, -6.008, -3.132], [-10.439, -10.334, -3.132], [-4.176, -6.008, -3.132], [-6.264, -10.334, -3.132], [-4.176, -0.103, -3.132], [-6.264, -4.429, -3.132], [-8.351, -0.103, -3.132], [-2.088, -4.429, -3.132], [-8.351, -7.381, -1.044], [-10.439, -8.755, -1.044], [-4.176, -7.381, -1.044], [-6.264, -8.755, -1.044], [-4.176, -1.476, -1.044], [-6.264, -2.85, -1.044], [-8.351, -1.476, -1.044], [-2.088, -2.85, -1.044], [-8.351, -6.008, 1.044], [-10.439, -10.334, 1.044], [-4.176, -6.008, 1.044], [-6.264, -10.334, 1.044], [-4.176, -0.103, 1.044], [-6.264, -4.429, 1.044], [-8.351, -0.103, 1.044], [-2.088, -4.429, 1.044], [-8.351, -7.381, 3.132], [-10.439, -8.755, 3.132], [-4.176, -7.381, 3.132], [-6.264, -8.755, 3.132], [-4.176, -1.476, 3.132], [-6.264, -2.85, 3.132], [-8.351, -1.476, 3.132], [-2.088, -2.85, 3.132], [-8.351, -6.008, 5.22], [-10.439, -10.334, 5.22], [-4.176, -6.008, 5.22], [-6.264, -10.334, 5.22], [-4.176, -0.103, 5.22], [-6.264, -4.429, 5.22], [-8.351, -0.103, 5.22], [-2.088, -4.429, 5.22], [-8.346, -1.591, 7.187], [-4.181, -1.586, 7.196], [-8.324, -7.382, 7.223], [-4.187, -7.385, 7.228], [-10.428, -8.734, 7.362], [-6.257, -8.762, 7.367], [-6.262, -2.959, 7.437], [-2.09, -2.972, 7.469], [-4.189, 0.132, 8.888], [-8.324, 0.131, 8.874], [-8.314, -5.904, 9.181], [-4.199, -5.918, 9.194], [-10.435, -10.205, 9.546], [-6.254, -10.319, 9.517], [-2.078, -4.45, 9.774], [-6.254, -4.32, 9.812], [-8.314, -7.792, 10.906], [-4.237, -7.873, 10.941], [-8.118, -1.141, 11.008], [-4.297, -1.128, 11.055], [-10.418, -9.103, 12.421], [-1.997, 0.079, 12.531], [-7.525, -9.376, 12.525], [-6.208, -2.275, 12.574], [-6.214, -6.797, 12.629], [-11.771, -11.371, 12.636], [-9.015, -11.332, 12.651], [-2.046, -4.483, 12.72], [-7.768, -4.47, 12.723], [-4.828, -9.402, 12.669], [-4.668, -4.491, 12.727], [-3.474, -6.611, 12.735], [-8.976, -6.563, 12.732], [-8.996, -2.38, 12.736], [-3.423, -2.423, 12.73], [-3.467, 0.211, 14.698], [-9.001, -9.13, 14.693], [-4.8, -11.541, 14.705], [-3.426, -9.185, 14.708], [-10.394, -11.569, 14.756], [-7.632, -6.854, 14.77], [-7.598, -2.12, 14.744], [-6.204, -9.146, 14.758], [-4.83, -6.814, 14.768], [-2.029, -2.076, 14.796], [-4.814, -2.088, 14.76], [-10.401, -6.822, 14.805], [-6.221, -4.474, 14.776], [-8.994, -4.439, 14.852], [-3.442, -4.488, 14.854], [-5.552, -5.668, 16.913], [-1.386, -3.293, 16.937], [-5.562, -0.962, 16.902], [-5.558, -10.396, 16.866], [-9.725, -8.062, 16.896], [-6.895, -7.984, 16.91], [-2.717, -5.637, 16.945], [-6.9, -3.265, 16.906], [-2.719, -0.878, 16.911], [-11.071, -10.348, 16.874], [-8.318, -10.377, 16.864], [-4.137, -8.023, 16.889], [-8.308, -5.664, 16.934], [-4.146, -3.275, 16.938], [-8.315, -0.918, 16.875], [-4.138, -5.648, 19.033], [-8.313, -3.294, 19.035], [-4.138, -0.93, 19.016], [-4.142, -10.372, 18.998], [-8.312, -8.014, 19.02], [-6.902, -10.352, 19.005], [-11.076, -7.986, 19.025], [-6.898, -5.624, 19.045], [-2.729, -3.272, 19.053], [-6.91, -0.898, 19.013], [-5.55, -8.039, 19.02], [-9.717, -5.674, 19.056], [-5.558, -3.317, 19.043], [-1.371, -0.958, 19.016], [-9.724, -10.403, 19.006], [-3.455, -6.86, 21.15], [-7.646, -4.504, 21.171], [-3.457, -2.132, 21.149], [-7.656, 0.228, 21.127], [-7.636, -9.228, 21.141], [-4.814, -9.169, 21.139], [-8.98, -6.812, 21.164], [-4.82, -4.448, 21.165], [-8.986, -2.076, 21.155], [-8.985, -11.533, 21.123], [-6.227, -11.557, 21.146], [-10.395, -9.199, 21.157], [-6.222, -6.837, 21.165], [-2.049, -4.47, 21.184], [-6.238, -2.108, 21.157], [-10.39, -6.838, 23.268], [-6.235, -4.463, 23.283], [-2.043, -2.129, 23.275], [-10.406, -11.558, 23.216], [-6.23, -9.19, 23.262], [-4.827, -11.535, 23.285], [-8.978, -9.189, 23.297], [-4.798, -6.816, 23.284], [-8.979, -4.442, 23.319], [-4.819, -2.104, 23.269], [-3.472, -9.207, 23.258], [-7.632, -6.865, 23.305], [-3.476, -4.496, 23.297], [-7.652, -2.13, 23.3], [-3.459, 0.24, 23.266]]}}, {"contact_face": "(010)", "contact_strains_percent": [0.5, -3.6], "area_angstrom2": 98.6, "formula": "As24Ga48Sb25Si62Ti36", "electron_barrier_eV": 0.14, "hole_barrier_eV": 0.27, "interface_energy_J_per_m2": 1.29, "k_mesh": [4, 2, 1], "largest_force_eV_per_angstrom": 0.109, "relaxation_settled": true, "thickest_mixed_layer_angstrom": 0.9, "contact_atoms": 98, "contact_atoms_over_3.6_angstrom_from_the_semiconductors": 62, "structure_from_the_learned_potential": {"lattice_angstrom": [[-8.351, 0.0, 0.0], [-4.176, -11.811, 0.0], [-4.275, -5.5, 38.876]], "species": ["Ti", "Ti", "Ti", "Ti", "Ti", "Si", "Si", "Si", "Si", "Si", "Si", "Si", "Si", "Si", "Si", "Ti", "Ti", "Ti", "Ti", "Ti", "Si", "Si", "Si", "Sb", "Sb", "Sb", "Ga", "Ga", "Sb", "Ga", "Sb", "Ga", "Ga", "As", "As", "As", "Ga", "As", "Ga", "Ga", "Ga", "Ga", "Ga", "Ga", "Sb", "Sb", "Sb", "Sb", "As", "Ga", "As", "Ga", "As", "Ga", "As", "Ga", "Ga", "Sb", "Ga", "Sb", "Ga", "Sb", "Ga", "Sb", "As", "Ga", "As", "Ga", "As", "Ga", "As", "Ga", "Ga", "Sb", "Ga", "Sb", "Ga", "Sb", "Ga", "Sb", "As", "Ga", "As", "Ga", "As", "Ga", "As", "Ga", "Ga", "Sb", "Ga", "Sb", "Ga", "Sb", "Ga", "Sb", "As", "As", "As", "As", "Ga", "Ga", "Ga", "Ga", "Ga", "Ga", "Ga", "Ga", "Sb", "Sb", "Sb", "Sb", "As", "As", "As", "As", "Ti", "Ga", "Ga", "Ga", "Ti", "Ga", "Ti", "Ti", "Ti", "Ti", "Si", "Si", "Si", "Si", "Si", "Si", "Si", "Si", "Si", "Ti", "Ti", "Ti", "Ti", "Ti", "Si", "Si", "Si", "Si", "Si", "Si", "Si", "Si", "Si", "Si", "Ti", "Ti", "Ti", "Ti", "Ti", "Si", "Si", "Si", "Si", "Si", "Si", "Si", "Si", "Si", "Si", "Ti", "Ti", "Ti", "Ti", "Ti", "Si", "Si", "Si", "Si", "Si", "Si", "Si", "Si", "Si", "Si", "Ti", "Ti", "Ti", "Ti", "Ti", "Si", "Si", "Si", "Si", "Si", "Si", "Si", "Si", "Si", "Si"], "cartesian_positions_angstrom": [[-10.289, -9.783, -15.868], [-1.944, -0.326, -15.812], [-6.112, -7.413, -15.807], [-6.115, -2.678, -15.812], [-10.282, -5.071, -15.782], [-6.12, -9.776, -15.033], [-10.283, -7.453, -15.028], [-1.926, -2.705, -15.046], [-6.112, -0.299, -14.996], [-6.121, -5.025, -14.991], [-8.162, -6.235, -14.67], [-8.216, -1.481, -14.682], [-3.987, -8.615, -14.595], [-4.031, -3.876, -14.597], [-8.232, -10.935, -14.556], [-4.091, -6.24, -13.874], [-3.972, -1.529, -13.84], [-4.029, -10.925, -13.698], [-8.19, -3.832, -13.713], [-8.222, -8.585, -13.685], [-5.987, -7.63, -13.145], [-1.988, -0.261, -13.094], [-6.257, -2.209, -13.108], [-10.127, -5.681, -12.701], [-2.058, -2.827, -12.061], [-10.295, -9.822, -12.033], [-8.155, -1.068, -11.859], [-7.854, -6.592, -11.622], [-6.204, -9.825, -11.78], [-4.637, -0.198, -11.66], [-6.213, -4.418, -11.551], [-4.388, -6.405, -11.352], [-10.407, -8.824, -9.579], [-4.271, -1.343, -9.366], [-8.334, -7.419, -9.327], [-8.309, -1.437, -9.35], [-2.144, -2.63, -9.399], [-4.152, -7.468, -9.214], [-6.267, -2.845, -9.359], [-6.263, -8.795, -9.292], [-8.354, -5.994, -7.298], [-8.284, -0.07, -7.276], [-4.235, -0.09, -7.265], [-4.155, -5.97, -7.247], [-2.087, -4.381, -7.401], [-10.427, -10.269, -7.362], [-6.257, -4.439, -7.297], [-6.264, -10.411, -7.271], [-8.351, -7.381, -5.22], [-10.439, -8.755, -5.22], [-4.176, -7.381, -5.22], [-6.264, -8.755, -5.22], [-4.176, -1.476, -5.22], [-6.264, -2.85, -5.22], [-8.351, -1.476, -5.22], [-2.088, -2.85, -5.22], [-8.351, -6.008, -3.132], [-10.439, -10.334, -3.132], [-4.176, -6.008, -3.132], [-6.264, -10.334, -3.132], [-4.176, -0.103, -3.132], [-6.264, -4.429, -3.132], [-8.351, -0.103, -3.132], [-2.088, -4.429, -3.132], [-8.351, -7.381, -1.044], [-10.439, -8.755, -1.044], [-4.176, -7.381, -1.044], [-6.264, -8.755, -1.044], [-4.176, -1.476, -1.044], [-6.264, -2.85, -1.044], [-8.351, -1.476, -1.044], [-2.088, -2.85, -1.044], [-8.351, -6.008, 1.044], [-10.439, -10.334, 1.044], [-4.176, -6.008, 1.044], [-6.264, -10.334, 1.044], [-4.176, -0.103, 1.044], [-6.264, -4.429, 1.044], [-8.351, -0.103, 1.044], [-2.088, -4.429, 1.044], [-8.351, -7.381, 3.132], [-10.439, -8.755, 3.132], [-4.176, -7.381, 3.132], [-6.264, -8.755, 3.132], [-4.176, -1.476, 3.132], [-6.264, -2.85, 3.132], [-8.351, -1.476, 3.132], [-2.088, -2.85, 3.132], [-8.351, -6.008, 5.22], [-10.439, -10.334, 5.22], [-4.176, -6.008, 5.22], [-6.264, -10.334, 5.22], [-4.176, -0.103, 5.22], [-6.264, -4.429, 5.22], [-8.351, -0.103, 5.22], [-2.088, -4.429, 5.22], [-4.202, -1.568, 7.195], [-8.351, -1.577, 7.209], [-8.341, -7.362, 7.251], [-4.168, -7.337, 7.298], [-6.249, -8.69, 7.281], [-10.445, -8.742, 7.377], [-2.114, -2.906, 7.378], [-6.259, -2.948, 7.402], [-8.331, -0.133, 9.129], [-4.205, -0.153, 9.145], [-8.264, -5.85, 9.184], [-4.24, -5.893, 9.318], [-6.297, -10.349, 9.335], [-10.435, -10.32, 9.562], [-2.061, -4.407, 9.6], [-6.231, -4.225, 9.732], [-4.307, -7.592, 11.133], [-8.29, -7.243, 11.175], [-8.12, -1.296, 11.339], [-4.339, -1.067, 11.437], [-4.583, -10.415, 11.634], [-10.429, -8.487, 11.937], [-7.199, -10.637, 11.989], [-9.498, -3.459, 12.098], [-6.29, -2.956, 12.458], [-7.652, -5.202, 12.577], [-10.22, -10.984, 12.67], [-10.365, -5.917, 12.658], [-6.298, -8.126, 12.749], [-1.999, -1.09, 12.932], [-4.138, -6.972, 13.524], [-8.396, -9.34, 13.614], [-4.191, -2.234, 13.646], [-8.185, -0.047, 13.698], [-4.173, -4.613, 13.787], [-4.12, -9.357, 13.986], [-8.353, -6.945, 14.167], [-8.23, -2.381, 14.204], [-4.114, 0.079, 14.301], [-2.103, -3.414, 14.686], [-6.183, -10.569, 14.753], [-10.407, -8.185, 14.768], [-6.171, -5.865, 14.774], [-6.198, -1.104, 14.942], [-10.42, -5.78, 15.448], [-6.206, -8.212, 15.534], [-6.203, -3.508, 15.481], [-10.395, -10.539, 15.557], [-2.012, -1.104, 15.627], [-4.114, -2.272, 16.172], [-8.296, 0.066, 16.206], [-8.29, -9.378, 16.141], [-4.127, -7.01, 16.132], [-8.318, -4.651, 15.98], [-4.124, -4.651, 16.827], [-8.291, -2.309, 16.903], [-4.122, 0.082, 16.956], [-4.122, -9.368, 16.856], [-8.303, -6.998, 16.864], [-2.041, -3.471, 17.535], [-6.219, -1.105, 17.627], [-6.198, -10.554, 17.572], [-10.385, -8.188, 17.561], [-6.21, -5.832, 17.538], [-2.029, -1.113, 18.251], [-10.4, -10.543, 18.248], [-6.208, -8.188, 18.221], [-10.392, -5.826, 18.182], [-6.202, -3.481, 18.208], [-8.297, 0.076, 18.941], [-8.298, -9.37, 18.912], [-4.12, -7.008, 18.895], [-8.303, -4.648, 18.866], [-4.129, -2.287, 18.917], [-8.294, -2.3, 19.673], [-4.127, 0.077, 19.69], [-4.129, -9.366, 19.67], [-8.304, -7.002, 19.654], [-4.126, -4.652, 19.65], [-2.038, -3.47, 20.241], [-6.213, -1.104, 20.283], [-6.213, -10.554, 20.269], [-10.386, -8.186, 20.254], [-6.216, -5.827, 20.248], [-10.386, -5.823, 21.021], [-6.212, -3.472, 21.007], [-2.035, -1.111, 21.018], [-10.393, -10.545, 21.024], [-6.21, -8.189, 20.998], [-8.298, -4.644, 21.712], [-4.127, -2.29, 21.709], [-8.305, 0.078, 21.697], [-8.295, -9.369, 21.705], [-4.126, -7.011, 21.669], [-8.291, -2.288, 22.347], [-4.123, 0.076, 22.315], [-4.127, -9.366, 22.35], [-8.297, -7.007, 22.315], [-4.136, -4.654, 22.338]]}, "structure_relaxed_in_r2scan": {"lattice_angstrom": [[-8.351, 0.0, 0.0], [-4.176, -11.811, 0.0], [-4.264, -5.494, 38.884]], "species": ["Ti", "Ti", "Ti", "Ti", "Ti", "Si", "Si", "Si", "Si", "Si", "Si", "Si", "Si", "Si", "Si", "Ti", "Ti", "Ti", "Ti", "Ti", "Si", "Si", "Si", "Sb", "Sb", "Sb", "Ga", "Ga", "Sb", "Ga", "Sb", "Ga", "Ga", "As", "As", "As", "Ga", "As", "Ga", "Ga", "Ga", "Ga", "Ga", "Ga", "Sb", "Sb", "Sb", "Sb", "As", "Ga", "As", "Ga", "As", "Ga", "As", "Ga", "Ga", "Sb", "Ga", "Sb", "Ga", "Sb", "Ga", "Sb", "As", "Ga", "As", "Ga", "As", "Ga", "As", "Ga", "Ga", "Sb", "Ga", "Sb", "Ga", "Sb", "Ga", "Sb", "As", "Ga", "As", "Ga", "As", "Ga", "As", "Ga", "Ga", "Sb", "Ga", "Sb", "Ga", "Sb", "Ga", "Sb", "As", "As", "As", "As", "Ga", "Ga", "Ga", "Ga", "Ga", "Ga", "Ga", "Ga", "Sb", "Sb", "Sb", "Sb", "As", "As", "As", "As", "Ti", "Ga", "Ga", "Ga", "Ti", "Ga", "Ti", "Ti", "Ti", "Ti", "Si", "Si", "Si", "Si", "Si", "Si", "Si", "Si", "Si", "Ti", "Ti", "Ti", "Ti", "Ti", "Si", "Si", "Si", "Si", "Si", "Si", "Si", "Si", "Si", "Si", "Ti", "Ti", "Ti", "Ti", "Ti", "Si", "Si", "Si", "Si", "Si", "Si", "Si", "Si", "Si", "Si", "Ti", "Ti", "Ti", "Ti", "Ti", "Si", "Si", "Si", "Si", "Si", "Si", "Si", "Si", "Si", "Si", "Ti", "Ti", "Ti", "Ti", "Ti", "Si", "Si", "Si", "Si", "Si", "Si", "Si", "Si", "Si", "Si"], "cartesian_positions_angstrom": [[-10.301, -9.782, -15.854], [-1.955, -0.328, -15.741], [-6.12, -7.413, -15.744], [-6.123, -2.671, -15.808], [-10.287, -5.08, -15.761], [-6.114, -9.776, -15.12], [-10.287, -7.462, -15.05], [-1.917, -2.719, -15.082], [-6.109, -0.294, -15.022], [-6.135, -5.012, -15.019], [-8.168, -6.225, -14.651], [-8.202, -1.488, -14.655], [-3.99, -8.629, -14.549], [-4.058, -3.86, -14.537], [-8.236, -10.903, -14.502], [-4.077, -6.239, -13.879], [-3.964, -1.521, -13.855], [-4.022, -10.934, -13.721], [-8.2, -3.821, -13.706], [-8.228, -8.56, -13.68], [-5.962, -7.636, -13.104], [-1.965, -0.282, -13.064], [-6.219, -2.274, -13.11], [-10.13, -5.735, -12.691], [-2.054, -2.831, -12.084], [-10.284, -9.831, -12.052], [-8.132, -1.097, -11.904], [-7.858, -6.6, -11.6], [-6.256, -9.836, -11.798], [-4.615, -0.201, -11.674], [-6.27, -4.413, -11.472], [-4.436, -6.354, -11.339], [-10.411, -8.844, -9.602], [-4.287, -1.333, -9.36], [-8.332, -7.442, -9.313], [-8.327, -1.434, -9.37], [-2.165, -2.636, -9.406], [-4.147, -7.46, -9.22], [-6.286, -2.826, -9.326], [-6.243, -8.794, -9.31], [-8.356, -5.994, -7.299], [-8.283, -0.074, -7.283], [-4.233, -0.077, -7.257], [-4.153, -5.977, -7.25], [-2.091, -4.385, -7.406], [-10.43, -10.263, -7.363], [-6.255, -4.445, -7.29], [-6.258, -10.405, -7.28], [-8.351, -7.381, -5.22], [-10.439, -8.755, -5.22], [-4.176, -7.381, -5.22], [-6.264, -8.755, -5.22], [-4.176, -1.476, -5.22], [-6.264, -2.85, -5.22], [-8.351, -1.476, -5.22], [-2.088, -2.85, -5.22], [-8.351, -6.008, -3.132], [-10.439, -10.334, -3.132], [-4.176, -6.008, -3.132], [-6.264, -10.334, -3.132], [-4.176, -0.103, -3.132], [-6.264, -4.429, -3.132], [-8.351, -0.103, -3.132], [-2.088, -4.429, -3.132], [-8.351, -7.381, -1.044], [-10.439, -8.755, -1.044], [-4.176, -7.381, -1.044], [-6.264, -8.755, -1.044], [-4.176, -1.476, -1.044], [-6.264, -2.85, -1.044], [-8.351, -1.476, -1.044], [-2.088, -2.85, -1.044], [-8.351, -6.008, 1.044], [-10.439, -10.334, 1.044], [-4.176, -6.008, 1.044], [-6.264, -10.334, 1.044], [-4.176, -0.103, 1.044], [-6.264, -4.429, 1.044], [-8.351, -0.103, 1.044], [-2.088, -4.429, 1.044], [-8.351, -7.381, 3.132], [-10.439, -8.755, 3.132], [-4.176, -7.381, 3.132], [-6.264, -8.755, 3.132], [-4.176, -1.476, 3.132], [-6.264, -2.85, 3.132], [-8.351, -1.476, 3.132], [-2.088, -2.85, 3.132], [-8.351, -6.008, 5.22], [-10.439, -10.334, 5.22], [-4.176, -6.008, 5.22], [-6.264, -10.334, 5.22], [-4.176, -0.103, 5.22], [-6.264, -4.429, 5.22], [-8.351, -0.103, 5.22], [-2.088, -4.429, 5.22], [-4.202, -1.577, 7.179], [-8.35, -1.595, 7.193], [-8.344, -7.366, 7.244], [-4.172, -7.338, 7.286], [-6.25, -8.69, 7.277], [-10.451, -8.741, 7.38], [-2.115, -2.915, 7.39], [-6.257, -2.959, 7.41], [-8.359, -0.153, 9.122], [-4.218, -0.154, 9.122], [-8.273, -5.839, 9.168], [-4.237, -5.899, 9.313], [-6.302, -10.377, 9.302], [-10.464, -10.344, 9.54], [-2.072, -4.403, 9.601], [-6.217, -4.216, 9.743], [-4.359, -7.616, 11.114], [-8.26, -7.267, 11.149], [-8.169, -1.306, 11.341], [-4.345, -1.021, 11.448], [-4.565, -10.387, 11.633], [-10.455, -8.479, 11.912], [-7.143, -10.636, 11.995], [-9.479, -3.443, 12.131], [-6.324, -2.954, 12.486], [-7.614, -5.269, 12.534], [-10.211, -10.954, 12.718], [-10.314, -5.921, 12.689], [-6.28, -8.122, 12.769], [-2.011, -1.087, 12.956], [-4.129, -6.957, 13.485], [-8.385, -9.331, 13.608], [-4.171, -2.246, 13.594], [-8.191, -0.056, 13.67], [-4.159, -4.616, 13.848], [-4.095, -9.36, 14.008], [-8.351, -6.928, 14.186], [-8.23, -2.389, 14.232], [-4.109, 0.075, 14.327], [-2.106, -3.413, 14.704], [-6.179, -10.565, 14.732], [-10.398, -8.178, 14.768], [-6.172, -5.856, 14.774], [-6.197, -1.106, 14.909], [-10.404, -5.782, 15.456], [-6.197, -8.209, 15.525], [-6.205, -3.495, 15.474], [-10.395, -10.536, 15.551], [-2.016, -1.099, 15.638], [-4.125, -2.261, 16.181], [-8.285, 0.067, 16.211], [-8.286, -9.378, 16.152], [-4.115, -7.013, 16.145], [-8.308, -4.642, 15.988], [-4.126, -4.648, 16.817], [-8.296, -2.296, 16.925], [-4.117, 0.08, 16.971], [-4.116, -9.368, 16.866], [-8.298, -7.0, 16.875], [-2.053, -3.462, 17.552], [-6.22, -1.097, 17.619], [-6.193, -10.551, 17.573], [-10.378, -8.189, 17.562], [-6.205, -5.827, 17.54], [-2.028, -1.109, 18.276], [-10.392, -10.543, 18.292], [-6.206, -8.186, 18.233], [-10.394, -5.827, 18.209], [-6.193, -3.471, 18.232], [-8.295, 0.079, 18.937], [-8.292, -9.368, 18.923], [-4.118, -7.007, 18.886], [-8.3, -4.64, 18.839], [-4.122, -2.284, 18.922], [-8.287, -2.296, 19.676], [-4.123, 0.077, 19.682], [-4.128, -9.362, 19.662], [-8.305, -6.994, 19.645], [-4.122, -4.649, 19.651], [-2.03, -3.468, 20.254], [-6.208, -1.101, 20.313], [-6.204, -10.565, 20.299], [-10.388, -8.179, 20.274], [-6.216, -5.825, 20.268], [-10.386, -5.82, 21.047], [-6.207, -3.468, 20.996], [-2.032, -1.116, 21.045], [-10.39, -10.54, 21.032], [-6.214, -8.193, 20.992], [-8.292, -4.638, 21.729], [-4.128, -2.288, 21.733], [-8.297, 0.084, 21.686], [-8.292, -9.367, 21.73], [-4.136, -7.014, 21.673], [-8.283, -2.282, 22.37], [-4.126, 0.081, 22.332], [-4.128, -9.37, 22.375], [-8.283, -7.006, 22.324], [-4.135, -4.652, 22.34]]}}, {"contact_face": "(001)", "contact_strains_percent": [1.5, -1.2], "area_angstrom2": 98.6, "formula": "As23Ga43Sb25Si80Ti40", "electron_barrier_eV": 0.16, "hole_barrier_eV": 0.25, "interface_energy_J_per_m2": 1.49, "rough_electron_barriers_at_the_semiconductors_upper_and_lower_faces_from_the_field_in_its_middle_eV": [0.34, -0.01], "k_mesh": [4, 2, 1], "largest_force_eV_per_angstrom": 0.114, "relaxation_settled": true, "thickest_mixed_layer_angstrom": 0.0, "contact_atoms": 120, "contact_atoms_over_3.6_angstrom_from_the_semiconductors": 91, "structure_from_the_learned_potential": {"lattice_angstrom": [[-8.351, 0.0, 0.0], [-4.176, -11.811, 0.0], [0.004, 2.379, 41.485]], "species": ["Si", "Si", "Si", "Si", "Ti", "Si", "Ti", "Si", "Si", "Ti", "Ti", "Ti", "Si", "Si", "Si", "Si", "Si", "Si", "Si", "Si", "Si", "Ti", "Si", "Si", "Si", "Ti", "Ti", "Ti", "Si", "Ti", "Sb", "Ga", "Sb", "Sb", "Ga", "Sb", "Ga", "As", "As", "Ga", "Ga", "As", "As", "Ga", "Ga", "Ga", "Ga", "Ga", "Ga", "Sb", "Sb", "Sb", "Sb", "As", "Ga", "As", "Ga", "As", "Ga", "As", "Ga", "Ga", "Sb", "Ga", "Sb", "Ga", "Sb", "Ga", "Sb", "As", "Ga", "As", "Ga", "As", "Ga", "As", "Ga", "Ga", "Sb", "Ga", "Sb", "Ga", "Sb", "Ga", "Sb", "As", "Ga", "As", "Ga", "As", "Ga", "As", "Ga", "Ga", "Sb", "Ga", "Sb", "Ga", "Sb", "Ga", "Sb", "As", "As", "As", "As", "Ga", "Ga", "Ga", "Ga", "Ga", "Ga", "Ga", "Ga", "Sb", "Sb", "Sb", "Sb", "Sb", "As", "As", "As", "Ti", "Ti", "Ti", "Si", "Ti", "Si", "Si", "Si", "Ti", "Si", "Si", "Si", "Si", "Si", "Si", "Si", "Si", "Si", "Ti", "Si", "Ti", "Si", "Si", "Ti", "Ti", "Si", "Si", "Ti", "Si", "Si", "Ti", "Ti", "Ti", "Ti", "Ti", "Si", "Si", "Si", "Si", "Si", "Si", "Si", "Si", "Si", "Si", "Ti", "Ti", "Ti", "Ti", "Ti", "Si", "Si", "Si", "Si", "Si", "Si", "Si", "Si", "Si", "Si", "Ti", "Ti", "Ti", "Ti", "Ti", "Si", "Si", "Si", "Si", "Si", "Si", "Si", "Si", "Si", "Si", "Ti", "Ti", "Ti", "Ti", "Ti", "Si", "Si", "Si", "Si", "Si", "Si", "Si", "Si", "Si", "Si"], "cartesian_positions_angstrom": [[-7.626, 0.141, -15.983], [-9.085, -2.164, -15.972], [-3.465, -6.948, -15.95], [-9.087, -6.857, -15.924], [-2.084, -4.528, -15.939], [-4.917, -4.504, -15.925], [-6.252, -2.192, -15.913], [-7.588, -4.564, -15.899], [-4.942, -9.237, -15.891], [-10.438, -9.263, -15.889], [-2.107, 0.182, -15.88], [-6.268, -6.906, -15.881], [-7.605, -9.281, -15.844], [-3.446, -2.175, -15.852], [-4.918, 0.164, -15.811], [-2.744, -5.844, -13.907], [-5.248, -5.803, -13.888], [-5.238, -10.568, -13.846], [-11.137, -10.664, -13.832], [-7.182, -3.276, -13.811], [-1.38, -3.254, -13.814], [-8.353, -1.028, -13.822], [-7.261, -7.914, -13.755], [-9.736, -7.939, -13.749], [-2.663, -1.12, -13.711], [-8.438, -5.628, -13.702], [-4.087, -8.128, -13.696], [-4.144, -3.4, -13.705], [-5.692, -1.041, -13.682], [-8.398, -10.415, -13.653], [-6.29, -9.377, -11.885], [-4.148, -0.514, -11.8], [-10.432, -9.394, -11.723], [-6.169, -4.445, -11.659], [-4.106, -6.536, -11.522], [-2.151, -4.489, -11.542], [-8.3, -6.405, -11.326], [-8.365, -1.271, -9.634], [-4.182, -1.534, -9.521], [-6.403, -2.739, -9.481], [-1.966, -2.756, -9.447], [-4.178, -7.322, -9.166], [-8.321, -7.392, -9.129], [-6.206, -8.703, -9.247], [-10.466, -8.683, -9.194], [-8.349, -0.232, -7.383], [-4.176, -0.156, -7.371], [-8.334, -5.888, -7.18], [-4.181, -5.901, -7.191], [-6.258, -4.34, -7.364], [-2.084, -4.362, -7.345], [-6.244, -10.425, -7.311], [-10.454, -10.424, -7.284], [-8.351, -7.381, -5.22], [-10.439, -8.755, -5.22], [-4.176, -7.381, -5.22], [-6.264, -8.755, -5.22], [-4.176, -1.476, -5.22], [-6.264, -2.85, -5.22], [-8.351, -1.476, -5.22], [-2.088, -2.85, -5.22], [-8.351, -6.008, -3.132], [-10.439, -10.334, -3.132], [-4.176, -6.008, -3.132], [-6.264, -10.334, -3.132], [-4.176, -0.103, -3.132], [-6.264, -4.429, -3.132], [-8.351, -0.103, -3.132], [-2.088, -4.429, -3.132], [-8.351, -7.381, -1.044], [-10.439, -8.755, -1.044], [-4.176, -7.381, -1.044], [-6.264, -8.755, -1.044], [-4.176, -1.476, -1.044], [-6.264, -2.85, -1.044], [-8.351, -1.476, -1.044], [-2.088, -2.85, -1.044], [-8.351, -6.008, 1.044], [-10.439, -10.334, 1.044], [-4.176, -6.008, 1.044], [-6.264, -10.334, 1.044], [-4.176, -0.103, 1.044], [-6.264, -4.429, 1.044], [-8.351, -0.103, 1.044], [-2.088, -4.429, 1.044], [-8.351, -7.381, 3.132], [-10.439, -8.755, 3.132], [-4.176, -7.381, 3.132], [-6.264, -8.755, 3.132], [-4.176, -1.476, 3.132], [-6.264, -2.85, 3.132], [-8.351, -1.476, 3.132], [-2.088, -2.85, 3.132], [-8.351, -6.008, 5.22], [-10.439, -10.334, 5.22], [-4.176, -6.008, 5.22], [-6.264, -10.334, 5.22], [-4.176, -0.103, 5.22], [-6.264, -4.429, 5.22], [-8.351, -0.103, 5.22], [-2.088, -4.429, 5.22], [-8.351, -1.577, 7.186], [-4.181, -1.535, 7.245], [-4.184, -7.391, 7.216], [-8.341, -7.373, 7.23], [-10.44, -8.748, 7.374], [-6.263, -8.762, 7.344], [-6.248, -2.935, 7.404], [-2.104, -2.952, 7.477], [-8.347, 0.086, 8.93], [-4.199, 0.115, 9.033], [-8.301, -5.82, 9.137], [-4.21, -5.968, 9.204], [-6.254, -10.263, 9.541], [-10.479, -10.195, 9.606], [-6.221, -4.275, 9.717], [-2.11, -4.467, 9.794], [-8.244, -7.964, 10.954], [-4.345, -7.821, 10.96], [-8.212, -1.169, 11.029], [-4.288, -1.112, 11.25], [-10.563, -9.164, 12.567], [-1.969, 0.139, 12.68], [-6.305, -2.195, 12.674], [-11.822, -11.494, 12.785], [-6.221, -6.897, 12.799], [-4.851, -9.351, 12.816], [-3.508, -6.683, 12.837], [-9.324, -11.423, 12.828], [-2.098, -4.512, 12.821], [-9.015, -2.393, 12.858], [-7.612, -4.52, 12.88], [-4.942, -4.589, 12.891], [-7.276, -9.378, 12.893], [-3.126, -2.265, 12.9], [-9.322, -6.74, 12.902], [-5.517, -0.983, 14.877], [-9.706, -8.11, 14.892], [-2.822, -0.927, 14.92], [-8.353, -10.425, 14.93], [-7.002, -3.335, 14.938], [-8.34, -0.975, 14.941], [-7.02, -8.05, 14.951], [-11.184, -10.355, 14.939], [-4.177, -3.322, 14.96], [-4.185, -8.059, 14.953], [-5.511, -10.468, 14.957], [-5.534, -5.702, 14.976], [-8.356, -5.718, 14.997], [-2.828, -5.656, 15.011], [-1.353, -3.386, 15.023], [-10.432, -6.894, 17.08], [-6.262, -9.248, 17.072], [-6.261, 0.205, 17.044], [-2.1, -2.142, 17.083], [-6.273, -4.516, 17.091], [-7.607, -6.888, 17.106], [-3.426, -9.235, 17.082], [-3.432, 0.219, 17.077], [-7.611, -2.146, 17.078], [-3.45, -4.504, 17.094], [-4.921, -6.891, 17.092], [-9.1, -9.253, 17.076], [-0.748, 0.194, 17.08], [-4.931, -2.152, 17.077], [-9.098, -4.528, 17.11], [-8.356, -8.07, 19.21], [-4.176, -10.425, 19.198], [-4.172, -0.976, 19.198], [-8.342, -3.338, 19.205], [-4.177, -5.704, 19.205], [-11.188, -8.064, 19.207], [-7.014, -10.422, 19.202], [-7.004, -0.969, 19.193], [-2.827, -3.335, 19.208], [-7.008, -5.705, 19.216], [-5.52, -8.069, 19.208], [-9.696, -10.431, 19.193], [-1.336, -0.978, 19.206], [-5.515, -3.335, 19.204], [-9.699, -5.712, 19.216], [-10.433, -9.244, 21.327], [-2.086, 0.205, 21.325], [-6.265, -2.158, 21.322], [-2.089, -4.522, 21.326], [-6.265, -6.888, 21.335], [-7.605, -9.248, 21.339], [-7.606, 0.203, 21.315], [-3.431, -2.153, 21.325], [-7.612, -4.527, 21.336], [-3.429, -6.887, 21.322], [-4.923, -9.245, 21.325], [-4.92, 0.211, 21.324], [-9.098, -2.159, 21.318], [-4.925, -4.522, 21.326], [-9.1, -6.887, 21.345], [-8.354, -10.426, 23.476], [-8.342, -0.99, 23.43], [-4.168, -3.344, 23.438], [-8.341, -5.711, 23.469], [-4.178, -8.056, 23.441], [-11.178, -10.445, 23.431], [-2.838, -0.97, 23.446], [-6.993, -3.354, 23.451], [-2.816, -5.726, 23.44], [-7.013, -8.068, 23.47], [-5.524, -10.41, 23.447], [-5.515, -0.975, 23.435], [-1.337, -3.338, 23.438], [-5.518, -5.692, 23.454], [-9.686, -8.075, 23.478]]}, "structure_relaxed_in_r2scan": {"lattice_angstrom": [[-8.351, 0.0, 0.0], [-4.176, -11.811, 0.0], [-0.001, 2.37, 41.536]], "species": ["Si", "Si", "Si", "Si", "Ti", "Si", "Ti", "Si", "Si", "Ti", "Ti", "Ti", "Si", "Si", "Si", "Si", "Si", "Si", "Si", "Si", "Si", "Ti", "Si", "Si", "Si", "Ti", "Ti", "Ti", "Si", "Ti", "Sb", "Ga", "Sb", "Sb", "Ga", "Sb", "Ga", "As", "As", "Ga", "Ga", "As", "As", "Ga", "Ga", "Ga", "Ga", "Ga", "Ga", "Sb", "Sb", "Sb", "Sb", "As", "Ga", "As", "Ga", "As", "Ga", "As", "Ga", "Ga", "Sb", "Ga", "Sb", "Ga", "Sb", "Ga", "Sb", "As", "Ga", "As", "Ga", "As", "Ga", "As", "Ga", "Ga", "Sb", "Ga", "Sb", "Ga", "Sb", "Ga", "Sb", "As", "Ga", "As", "Ga", "As", "Ga", "As", "Ga", "Ga", "Sb", "Ga", "Sb", "Ga", "Sb", "Ga", "Sb", "As", "As", "As", "As", "Ga", "Ga", "Ga", "Ga", "Ga", "Ga", "Ga", "Ga", "Sb", "Sb", "Sb", "Sb", "Sb", "As", "As", "As", "Ti", "Ti", "Ti", "Si", "Ti", "Si", "Si", "Si", "Ti", "Si", "Si", "Si", "Si", "Si", "Si", "Si", "Si", "Si", "Ti", "Si", "Ti", "Si", "Si", "Ti", "Ti", "Si", "Si", "Ti", "Si", "Si", "Ti", "Ti", "Ti", "Ti", "Ti", "Si", "Si", "Si", "Si", "Si", "Si", "Si", "Si", "Si", "Si", "Ti", "Ti", "Ti", "Ti", "Ti", "Si", "Si", "Si", "Si", "Si", "Si", "Si", "Si", "Si", "Si", "Ti", "Ti", "Ti", "Ti", "Ti", "Si", "Si", "Si", "Si", "Si", "Si", "Si", "Si", "Si", "Si", "Ti", "Ti", "Ti", "Ti", "Ti", "Si", "Si", "Si", "Si", "Si", "Si", "Si", "Si", "Si", "Si"], "cartesian_positions_angstrom": [[-7.637, 0.152, -16.006], [-9.072, -2.168, -15.993], [-3.477, -6.932, -15.96], [-9.07, -6.835, -15.94], [-2.079, -4.511, -15.937], [-4.916, -4.497, -15.945], [-6.241, -2.181, -15.924], [-7.569, -4.526, -15.896], [-4.951, -9.254, -15.875], [-10.45, -9.26, -15.882], [-2.115, 0.186, -15.892], [-6.265, -6.889, -15.863], [-7.6, -9.27, -15.856], [-3.434, -2.155, -15.868], [-4.92, 0.164, -15.8], [-2.749, -5.818, -13.912], [-5.175, -5.786, -13.864], [-5.292, -10.604, -13.818], [-11.169, -10.657, -13.841], [-7.176, -3.224, -13.784], [-1.377, -3.223, -13.81], [-8.343, -1.014, -13.861], [-7.286, -7.883, -13.737], [-9.735, -7.925, -13.761], [-2.64, -1.083, -13.666], [-8.462, -5.596, -13.727], [-4.077, -8.136, -13.699], [-4.135, -3.39, -13.732], [-5.692, -1.055, -13.645], [-8.381, -10.388, -13.648], [-6.257, -9.315, -11.878], [-4.144, -0.526, -11.819], [-10.43, -9.38, -11.727], [-6.182, -4.462, -11.681], [-4.068, -6.619, -11.47], [-2.162, -4.521, -11.529], [-8.325, -6.398, -11.335], [-8.362, -1.264, -9.668], [-4.174, -1.532, -9.545], [-6.392, -2.736, -9.489], [-1.968, -2.76, -9.464], [-4.191, -7.359, -9.11], [-8.327, -7.398, -9.132], [-6.225, -8.725, -9.211], [-10.467, -8.695, -9.19], [-8.346, -0.253, -7.396], [-4.185, -0.173, -7.38], [-8.336, -5.892, -7.181], [-4.183, -5.885, -7.178], [-6.265, -4.336, -7.372], [-2.08, -4.354, -7.352], [-6.246, -10.456, -7.293], [-10.461, -10.433, -7.281], [-8.351, -7.381, -5.22], [-10.439, -8.755, -5.22], [-4.176, -7.381, -5.22], [-6.264, -8.755, -5.22], [-4.176, -1.476, -5.22], [-6.264, -2.85, -5.22], [-8.351, -1.476, -5.22], [-2.088, -2.85, -5.22], [-8.351, -6.008, -3.132], [-10.439, -10.334, -3.132], [-4.176, -6.008, -3.132], [-6.264, -10.334, -3.132], [-4.176, -0.103, -3.132], [-6.264, -4.429, -3.132], [-8.351, -0.103, -3.132], [-2.088, -4.429, -3.132], [-8.351, -7.381, -1.044], [-10.439, -8.755, -1.044], [-4.176, -7.381, -1.044], [-6.264, -8.755, -1.044], [-4.176, -1.476, -1.044], [-6.264, -2.85, -1.044], [-8.351, -1.476, -1.044], [-2.088, -2.85, -1.044], [-8.351, -6.008, 1.044], [-10.439, -10.334, 1.044], [-4.176, -6.008, 1.044], [-6.264, -10.334, 1.044], [-4.176, -0.103, 1.044], [-6.264, -4.429, 1.044], [-8.351, -0.103, 1.044], [-2.088, -4.429, 1.044], [-8.351, -7.381, 3.132], [-10.439, -8.755, 3.132], [-4.176, -7.381, 3.132], [-6.264, -8.755, 3.132], [-4.176, -1.476, 3.132], [-6.264, -2.85, 3.132], [-8.351, -1.476, 3.132], [-2.088, -2.85, 3.132], [-8.351, -6.008, 5.22], [-10.439, -10.334, 5.22], [-4.176, -6.008, 5.22], [-6.264, -10.334, 5.22], [-4.176, -0.103, 5.22], [-6.264, -4.429, 5.22], [-8.351, -0.103, 5.22], [-2.088, -4.429, 5.22], [-8.348, -1.606, 7.158], [-4.179, -1.547, 7.232], [-4.181, -7.383, 7.222], [-8.328, -7.373, 7.236], [-10.434, -8.747, 7.378], [-6.251, -8.764, 7.346], [-6.246, -2.947, 7.402], [-2.106, -2.97, 7.482], [-8.33, 0.072, 8.872], [-4.185, 0.137, 8.991], [-8.294, -5.796, 9.134], [-4.217, -5.95, 9.214], [-6.216, -10.282, 9.52], [-10.484, -10.22, 9.588], [-6.223, -4.234, 9.738], [-2.108, -4.452, 9.826], [-8.262, -7.968, 10.935], [-4.329, -7.845, 10.943], [-8.252, -1.132, 11.023], [-4.268, -1.092, 11.229], [-10.547, -9.178, 12.539], [-1.976, 0.132, 12.681], [-6.304, -2.221, 12.661], [-11.823, -11.478, 12.773], [-6.196, -6.914, 12.768], [-4.849, -9.353, 12.825], [-3.468, -6.705, 12.824], [-9.3, -11.415, 12.805], [-2.098, -4.509, 12.832], [-9.069, -2.359, 12.854], [-7.642, -4.53, 12.877], [-4.929, -4.601, 12.886], [-7.283, -9.378, 12.865], [-3.182, -2.282, 12.892], [-9.287, -6.716, 12.88], [-5.521, -0.976, 14.845], [-9.688, -8.086, 14.868], [-2.837, -0.949, 14.911], [-8.351, -10.42, 14.934], [-7.001, -3.329, 14.935], [-8.352, -0.974, 14.909], [-7.036, -8.053, 14.935], [-11.17, -10.352, 14.932], [-4.187, -3.327, 14.972], [-4.192, -8.058, 14.934], [-5.526, -10.459, 14.957], [-5.551, -5.715, 14.975], [-8.368, -5.714, 15.019], [-2.816, -5.677, 15.015], [-1.367, -3.367, 15.029], [-10.427, -6.895, 17.08], [-6.265, -9.243, 17.078], [-6.263, 0.204, 17.042], [-2.114, -2.138, 17.086], [-6.278, -4.515, 17.097], [-7.615, -6.892, 17.12], [-3.445, -9.236, 17.072], [-3.446, 0.213, 17.082], [-7.622, -2.142, 17.074], [-3.47, -4.515, 17.106], [-4.909, -6.893, 17.094], [-9.085, -9.247, 17.083], [-0.742, 0.194, 17.073], [-4.93, -2.148, 17.086], [-9.079, -4.516, 17.125], [-8.361, -8.069, 19.238], [-4.178, -10.423, 19.207], [-4.174, -0.975, 19.216], [-8.344, -3.334, 19.222], [-4.182, -5.703, 19.224], [-11.174, -8.059, 19.218], [-7.0, -10.419, 19.211], [-6.988, -0.966, 19.2], [-2.817, -3.337, 19.221], [-6.998, -5.705, 19.23], [-5.54, -8.067, 19.221], [-9.712, -10.432, 19.2], [-1.358, -0.979, 19.215], [-5.533, -3.335, 19.215], [-9.714, -5.71, 19.229], [-10.435, -9.239, 21.341], [-2.086, 0.205, 21.34], [-6.27, -2.157, 21.339], [-2.097, -4.523, 21.351], [-6.267, -6.886, 21.355], [-7.618, -9.249, 21.361], [-7.624, 0.202, 21.33], [-3.45, -2.154, 21.341], [-7.63, -4.528, 21.361], [-3.451, -6.889, 21.343], [-4.902, -9.239, 21.344], [-4.901, 0.215, 21.342], [-9.084, -2.156, 21.335], [-4.916, -4.521, 21.352], [-9.082, -6.884, 21.37], [-8.356, -10.42, 23.506], [-8.339, -0.992, 23.456], [-4.172, -3.34, 23.463], [-8.348, -5.71, 23.506], [-4.185, -8.049, 23.477], [-11.157, -10.439, 23.455], [-2.83, -0.969, 23.476], [-6.992, -3.353, 23.488], [-2.81, -5.727, 23.475], [-7.016, -8.062, 23.498], [-5.545, -10.412, 23.47], [-5.52, -0.97, 23.457], [-1.356, -3.329, 23.464], [-5.53, -5.696, 23.491], [-9.701, -8.073, 23.516]]}}], "notes_on_the_results": {"notes": ["in cell 4 the two interfaces together are rich in the semiconductor's anions, as the search could choose among a face's endings and add atoms; a real contact with fewer to draw on could have another barrier", "at electron barriers under 0.19 eV the Fermi level is inside r²SCAN's own conduction band, whose electrons may hold the barrier up", "the search could add or remove atoms at the chemical potentials given, as if from a reservoir, and the interface energy includes what that gained; had the two crystals been their only source, with pure elements left over or the alloy's proportions shifted, the same cells would give 1.57 J/m², or less if those elements reacted in turn"]}, "run_times": ["structure search with the learned potential PET-MAD, 6 runs (139 to 213 atoms): 559 to 1,086 s each on 16 vCPUs (AMD EPYC, Intel Xeon).", "r²SCAN relaxation in our DFT code, 3 runs (190 to 211 atoms): 191 to 257 s each on 16 vCPUs (AMD EPYC).", "r²SCAN single point in our DFT code (190 atoms): 280 s on 60 vCPUs (AMD EPYC).", "r²SCAN relaxation in our DFT code (213 atoms): 309 s on 60 vCPUs (Intel Xeon).", "r²SCAN single point in our DFT code, 3 runs (195 to 213 atoms): 143 to 203 s each on 60 vCPUs (AMD EPYC, Intel Xeon)."]}